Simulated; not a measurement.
{"formula": "TaV2Sn", "space_group": "P4/mmm", "property": "magnetic ordering temperature, exchange couplings and magnons", "method": {"name": "r²SCAN linear response, with a classical Monte Carlo", "program": "The DFT code and UppASD 6.0.2"}, "notes": ["The spins are turned slightly, with all the electrons free to relax, and the energy is mapped on E = −Σ J e·e over pairs of unit vectors, so a positive J favours parallel spins.", "The model leaves out anisotropy, which can hold a collinear order against a small gain.", "The Curie–Weiss temperature is much rougher than an ordering temperature, and can have the wrong sign where couplings compete.", "A coupling's neighbours are the number of such pairs that an atom of its first site has, on average.", "The values leave out spin–orbit coupling.", "The remaining notes are on the crystal's structure and ground state.", "r²SCAN can give a metal moments that are too large, or that the real one lacks, and can choose the wrong order.", "r²SCAN's large moments on V made several metals' volumes over 5% too large in our tests."], "caution": "Some of these results are doubtful; see the notes after them.", "values": {"neel_temperature_K": null, "mean_field_temperature_K": null, "curie_weiss_temperature_K": 799, "model_keeps_the_order": false, "magnon_bandwidth_meV": null, "mean_spins_with_what_they_induce_μB": {"V": 1.6}, "chief_couplings": [{"pair": "V–V", "distance_Å": 2.8, "neighbours": 1, "spins": "opposed", "J_meV": 74.6}, {"pair": "V–V", "distance_Å": 3.2, "neighbours": 1, "spins": "opposed", "J_meV": -36.5}, {"pair": "V–V", "distance_Å": 3.35, "neighbours": 4, "spins": "opposed", "J_meV": 10.6}, {"pair": "V–V", "distance_Å": 4.36, "neighbours": 4, "spins": "parallel", "J_meV": 22.5}, {"pair": "V–V", "distance_Å": 4.74, "neighbours": 4, "spins": "parallel", "J_meV": 12.6}, {"pair": "V–V", "distance_Å": 5.72, "neighbours": 4, "spins": "opposed", "J_meV": -27.1}, {"pair": "V–V", "distance_Å": 8.79, "neighbours": 1, "spins": "opposed", "J_meV": -13.1}]}, "structure": {"cell": {"a": 3.351, "c": 5.998}, "sites": [["Ta", "1a", 0, 0, 0], ["V", "2h", 0.5, 0.5, 0.233], ["Sn", "1b", 0, 0, 0.5]], "relaxed_in": "r²SCAN", "starting_structure": "a calculated one from the Alexandria database"}, "ground_state": {"method": "r²SCAN", "program": "dft", "energy_above_hull_meV_per_atom": 42, "magnetic_order": "antiferromagnetic"}, "notes_on_the_results": {"notes": ["The state that began with all its spins parallel has moments of quite other sizes, and lies 78 meV per spin above this order in r²SCAN, which is far more than in the model. So its spins don't follow the model, and none of these values can be relied on.", "In this calculation it is a metal.", "All of one atom's couplings add up to: V +118 meV. In such a sum each counts as positive where it favours this order. The model fades them out between 12 and 24 Å, and each sum is of the faded ones, though the chief couplings are given whole. Couplings that aren't listed change these sums markedly. In the model, parallel spins lie 44 meV per spin below this order, with the structure held.", "Cooled in UppASD, the model ends in a spiral or canted state, 140 meV per spin below this order. That gain is 70.6% of the cooled state's energy. In that state the V–V pairs at 2.80 Å that are opposed in this order have a mean cosine of +1.00, and the V–V pairs at 5.72 Å that are opposed in this order have a mean cosine of −0.25.", "In a classical Monte Carlo (UppASD) the cooled state orders at 1200 K, against 1560 K in mean field. Since that state isn't the collinear order that was calculated, neither of its temperatures is given as a value. Couplings from small turns may not hold so far from the calculated order, so they suggest only that turning some spins would lower it.", "The response is on a k-mesh of 864 points, with a smearing of 0.1 eV.", "A metal's distant couplings converge slowly. In our test on 142 metals of up to 16 atoms, by the force theorem, a k-mesh 1.5 times as fine, with the couplings faded out by 36 Å, changed the mean-field temperature by a median 1%. It changed those stiffnesses and magnon speeds that we would give as values by a median 3%, and one in ten by over 14%, and it reversed the order's stability against small turns in 9 of the metals."]}, "run_times": {"this_property": ["r²SCAN single point (8 atoms, 96 k-points, spin-polarised, light settings): 7 s on 4 vCPUs (AMD EPYC).", "r²SCAN single point with exchange couplings (8 atoms, 864 k-points, spin-polarised): 29 min on 8 vCPUs (Intel Xeon).", "UppASD, classical Heisenberg Monte Carlo temperature scan with the model's ground state (4 spins and 3,392 couplings per cell, supercells of some thousands of spins): 9.7 min on 4 vCPUs (AMD EPYC).", "Together these used 4.6 vCPU-hours."]}}